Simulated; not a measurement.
{"formula": "Sr2ScIr4Sn3", "space_group": "P-4m2", "property": "orbital make-up of the electronic states", "method": {"name": "r²SCAN, with Löwdin's projections of the states", "program": "our DFT code", "known_error": "In our tests on 61 crystals, our DFT code and VASP agreed within 0.05 eV on a centre and 1 point on a share nine times in ten, but another choice of orbitals often changes a share by 10 to 60% of itself, and typically moves a centre by 0.1 eV, or by 0.3 for an early metal's d and 0.7 for a metal's p."}, "notes": ["Our DFT code projects the states on free atoms' orbitals, made orthogonal by Löwdin's method, and our own script averages over energy, so counts and shares are approximate.", "A shell's centre is the mean energy of the middle 80% of its filled states, over all its element's atoms, and its marks are the means around their 10% and 90% points. Its count includes its share of the bonds, so a formally empty shell has one too.", "Energies are from the Fermi level, and states are counted down to −12 eV, or −17 for Sc 3d, Sn 5s and Sn 5p. A shell may have gaps between its marks, so its centre is a mean and needn't be a level. Weight in a distant band can pull a mark far out, and the centre too.", "Densities of states are of both spins, and are converged to about 5%, except beside narrow peaks and in dips. Those at the Fermi level are averaged over about 0.1 eV, so beside a steep edge they take in its tail.", "The rest of the states lies in shells that aren't named, such as most elements' outer s, or in no orbital, as between the atoms. Most metals' empty p shells aren't projected on, so their neighbours' counts and shares take in part of that weight.", "The empty d shell of Sr is projected on for the shares, and not for the counts.", "The d shells of Sr and Sc are wide enough to take in part of the neighbours' states, so their weight in the filled states and at the Fermi level can be too high.", "These states are calculated without spin–orbit coupling, which would split Ir 5d and Sn 5p."], "structure": {"cell": {"a": 4.402, "c": 11.396}, "sites": [["Sr", "2g", 0, 0.5, 0.2596], ["Sc", "1a", 0, 0, 0], ["Ir", "1c", 0.5, 0.5, 0.5], ["Ir", "1d", 0, 0, 0.5], ["Ir", "2g", 0, 0.5, 0.8629], ["Sn", "1b", 0.5, 0.5, 0], ["Sn", "2g", 0, 0.5, 0.6266]], "relaxed_in": "r²SCAN", "starting_structure": "a calculated one from the Alexandria database"}, "values": {"filled_shells": {"Sc 3d": {"electrons_per_atom": 1.8, "centre_eV": -2.42, "lower_mark_eV": -4.8, "upper_mark_eV": -0.4}, "Ir 5d": {"electrons_per_atom": 8.3, "centre_eV": -2.46, "lower_mark_eV": -4.1, "upper_mark_eV": -1.2}, "Sn 5s": {"electrons_per_atom": 1.5, "centre_eV": -8.12, "lower_mark_eV": -9.3, "upper_mark_eV": -3.4}, "Sn 5p": {"electrons_per_atom": 2.9, "centre_eV": -3.42, "lower_mark_eV": -5.2, "upper_mark_eV": -0.8}}, "states_at_the_fermi_level_per_eV_per_atom": 0.42, "mean_states_per_eV_per_atom_in_ranges_from_the_fermi_level": {"−1.5 to 0 eV": 0.56, "−0.3 to 0 eV": 0.45, "0 to 0.3 eV": 0.44, "0 to 1.5 eV": 0.6}, "shares_at_the_fermi_level_percent": {"Ir 5d": 31, "Sn 5p": 20, "Sr 4d": 17, "Sc 3d": 12, "Sn 5s": 3, "the rest": 16}, "states_at_the_fermi_level_per_eV_per_atom_of_its_element": {"Sr 4d": 0.36, "Sc 3d": 0.48, "Ir 5d": 0.32, "Sn 5s": 0.046, "Sn 5p": 0.28}}, "ground_state": {"method": "r²SCAN", "program": "our DFT code", "energy_above_hull_meV_per_atom": 51, "magnetic_order": "none"}, "notes_on_the_results": {"notes": ["Within 1.5 eV of the Fermi level the density of states, per eV and atom and averaged over about 0.1 eV, is highest (1.05) at −1.40 eV. Within 1.5 eV of the Fermi level it is lowest (0.37) at −0.70 eV."]}, "run_times": {"this_property": ["Our DFT code, r²SCAN single point with density of states, 2 runs (10 atoms, 192 k-points, 1,350-point k-mesh for the density of states): 29 to 34 s each on 16 vCPUs (AMD EPYC).", "Of these, the runs added for the analysis of the shells (methods run: r²SCAN) used 9.1 vCPU-minutes.", "Of these, the runs added for the analysis of the Fermi level (methods run: r²SCAN) used 7.7 vCPU-minutes.", "A calculation may also rest on runs that weren't added for it."]}}